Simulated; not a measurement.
{"formula": "C34H44", "space_group": "P-1", "property": "spin–orbit splittings at the band edges", "method": {"name": "r²SCAN with spin–orbit coupling", "program": "dft", "known_error": "In our tests on 11 semiconductors with no atom heavier than tellurium, r²SCAN's split-off energies were typically 5% under the measured ones (in Carrier and Wei, arXiv:cond-mat/0403409), while its gaps are usually too narrow, and its spin splittings have had only one test against measurement (Sakano et al., arXiv:1205.3005)."}, "notes": ["The bands, and so the gap, were made self-consistent with spin–orbit coupling, with no atom moved.", "The crystal has an inversion, which with time reversal keeps every level twofold, so no band's spins are split.", "Coordinates of k are in the reciprocal axes of the conventional cell."], "caution": "The crystal's structure or ground state is in some doubt; see the notes after the results.", "structure": {"cell": {"a": 5.26, "b": 8.427, "c": 14.897, "alpha": 101.89, "beta": 98.93, "gamma": 97.43}, "sites": [["C", "2i", 0.013, 0.4945, 0.3681], ["C", "2i", 0.0164, 0.0244, 0.6744], ["C", "2i", 0.0805, 0.0118, 0.1777], ["C", "2i", 0.0817, 0.0643, 0.7749], ["C", "2i", 0.1151, 0.058, 0.5236], ["C", "2i", 0.1838, 0.5654, 0.3075], ["C", "2i", 0.1729, 0.0958, 0.6215], ["C", "2i", 0.2152, 0.0932, 0.3731], ["C", "2i", 0.2212, 0.6288, 0.6901], ["C", "2i", 0.2274, 0.6566, 0.9345], ["C", "2i", 0.2738, 0.1299, 0.4702], ["C", "2i", 0.3072, 0.128, 0.2244], ["C", "2i", 0.3231, 0.1871, 0.8223], ["C", "2i", 0.3325, 0.6733, 0.0376], ["C", "2i", 0.3777, 0.1706, 0.3196], ["C", "2i", 0.3865, 0.7043, 0.6297], ["C", "2i", 0.4128, 0.2052, 0.9265], ["H", "2i", 0.037, 0.9844, 0.102], ["H", "2i", 0.0474, 0.5673, 0.9094], ["H", "2i", 0.0534, 0.4059, 0.5862], ["H", "2i", 0.0822, 0.6408, 0.2672], ["H", "2i", 0.1274, 0.4335, 0.4145], ["H", "2i", 0.1524, 0.7255, 0.7367], ["H", "2i", 0.1877, 0.7126, 0.0792], ["H", "2i", 0.1865, 0.7741, 0.9204], ["H", "2i", 0.24, 0.4668, 0.2584], ["H", "2i", 0.264, 0.2464, 0.9658], ["H", "2i", 0.2615, 0.7609, 0.5837], ["H", "2i", 0.3621, 0.6428, 0.3497], ["H", "2i", 0.2962, 0.3084, 0.8096], ["H", "2i", 0.3472, 0.1831, 0.656], ["H", "2i", 0.3393, 0.5669, 0.7348], ["H", "2i", 0.3637, 0.553, 0.0501], ["H", "2i", 0.3693, 0.6162, 0.8921], ["H", "2i", 0.4263, 0.1836, 0.1821], ["H", "2i", 0.4478, 0.2163, 0.5068], ["H", "2i", 0.4418, 0.085, 0.9403], ["H", "2i", 0.4501, 0.6051, 0.5825], ["H", "2i", 0.4849, 0.1543, 0.7879]], "relaxed_in": "r²SCAN+rVV10", "starting_structure": "a measured one from the Crystallography Open Database"}, "values": {"r²SCAN_gap_without_the_coupling_eV": 1.58, "r²SCAN_gap_with_the_coupling_eV": 1.58, "valence_top_at": "zone-boundary point k = (0, 0, 0.5)", "conduction_bottom_at": "zone-boundary point k = (0, 0, 0.5)", "valence_spin_splitting_meV": 0, "valence_spin_splitting_coefficient_α_eV_Å": 0, "conduction_spin_splitting_meV": 0, "conduction_spin_splitting_coefficient_α_eV_Å": 0}, "ground_state": {"method": "r²SCAN+rVV10", "program": "dft", "energy_above_hull_meV_per_atom": 78, "magnetic_order": "none"}, "notes_on_the_results": {"notes": ["Without the coupling, neither edge is a threefold level that lies clear of the other bands, so no split-off energy is given.", "The remaining notes are on the crystal's structure and ground state.", "Its volume ends 7% smaller than in the measured structure from which it began. The calculation leaves out thermal and zero-point expansion.", "In our tests on crystals of molecules, so narrow a gap in r²SCAN+rVV10 was typically 25 to 40% narrower than HSE06's, which may itself be too narrow."]}, "run_times": {"this_property": ["r²SCAN single point, 2 runs (78 atoms): 10 s (20 k-points) and 37 s (80 k-points) on 16 vCPUs.", "r²SCAN single point with band energies, 2 runs (78 atoms, 20 k-points): 16 s (bands at 7 k-points) and 35 s (bands at 76 k-points) on 16 vCPUs (Intel Xeon).", "r²SCAN+SOC single point with band energies (78 atoms, 20 k-points, with a search for the band edges over many further k-points): 31 s on 16 vCPUs (AMD EPYC).", "Together these used 34 vCPU-minutes."]}}